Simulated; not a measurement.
{"formula": "V5Ru3", "space_group": "Cmmm", "property": "orbital make-up of the electronic states", "method": {"name": "r²SCAN, with Löwdin's projections of the states", "program": "our DFT code", "known_error": "In our tests on 61 crystals, our DFT code and VASP agreed within 0.05 eV on a centre and 1 point on a share nine times in ten, but another choice of orbitals often changes a share by 10 to 60% of itself, and typically moves a centre by 0.1 eV, or by 0.3 for an early metal's d and 0.7 for a metal's p."}, "notes": ["Our DFT code projects the states on free atoms' orbitals, made orthogonal by Löwdin's method, and our own script averages over energy, so counts and shares are approximate.", "A shell's centre is the mean energy of the middle 80% of its filled states, over all its element's atoms, and its marks are the means around their 10% and 90% points. Its count includes its share of the bonds, so a formally empty shell has one too.", "Energies are from the Fermi level, and states are counted down to −12 eV, or −17 for V 3d. A shell may have gaps between its marks, so its centre is a mean and needn't be a level. Weight in a distant band can pull a mark far out, and the centre too.", "Densities of states are of both spins, and are converged to about 5%, except beside narrow peaks and in dips. Those at the Fermi level are averaged over about 0.1 eV, so beside a steep edge they take in its tail.", "The rest of the states lies in shells that aren't named, such as most elements' outer s, or in no orbital, as between the atoms. Most metals' empty p shells aren't projected on, so their neighbours' counts and shares take in part of that weight."], "caution": "The crystal's structure or ground state is in some doubt; see the notes after the results.", "values": {"filled_shells": {"V 3d": {"electrons_per_atom": 3.9, "centre_eV": -2.4, "lower_mark_eV": -4.7, "upper_mark_eV": -0.7}, "Ru 4d": {"electrons_per_atom": 7.3, "centre_eV": -3.63, "lower_mark_eV": -5.1, "upper_mark_eV": -1.8}}, "states_at_the_fermi_level_per_eV_per_atom": 0.64, "mean_states_per_eV_per_atom_in_ranges_from_the_fermi_level": {"−1.5 to 0 eV": 0.76, "−0.3 to 0 eV": 0.47, "0 to 0.3 eV": 1.05, "0 to 1.5 eV": 1.65}, "shares_at_the_fermi_level_percent": {"V 3d": 74, "Ru 4d": 19, "the rest": 8}, "states_at_the_fermi_level_per_eV_per_atom_of_its_element": {"V 3d": 0.76, "Ru 4d": 0.32}}, "structure": {"cell": {"a": 5.956, "b": 8.433, "c": 4.216}, "sites": [["V", "2a", 0, 0, 0], ["V", "4e", 0.25, 0.25, 0], ["V", "4h", 0.2441, 0, 0.5], ["Ru", "2b", 0.5, 0, 0], ["Ru", "4j", 0, 0.2518, 0.5]], "relaxed_in": "r²SCAN", "starting_structure": "a calculated one from the Alexandria database"}, "ground_state": {"method": "r²SCAN", "program": "our DFT code", "energy_above_hull_meV_per_atom": 0, "magnetic_order": "ferrimagnetic", "kind_of_order_is_decided_in_this_method": false}, "notes_on_the_results": {"notes": ["Within 1.5 eV of the Fermi level the density of states, per eV and atom and averaged over about 0.1 eV, is highest (2.10) at +1.05 eV. Within 1.5 eV of the Fermi level it is lowest (0.43) at −0.25 eV.", "The remaining notes are on the crystal's structure and ground state.", "The magnetic order is undecided, since the lowest states are too close to rank with confidence. DFT often gives a metal weak moments that the real one lacks, so this one's may not be real."]}, "run_times": {"this_property": ["Our DFT code, r²SCAN single point with density of states (8 atoms, 441 k-points, 3,136-point k-mesh for the density of states, spin-polarised): 40 s on 16 vCPUs (AMD EPYC)."]}}